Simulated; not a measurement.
{"formula": "UCoAl", "space_group": "P-62m", "property": "relaxed structure and formation energy", "method": {"name": "r²SCAN", "program": "dft", "known_error": "On compounds of Pa to Cm in our tests, with or without rVV10, it missed over 50 measured formation enthalpies by 0.07 to 0.08 eV per atom and 147 volumes by 2.2% on average."}, "notes": ["A learned potential took the relaxation's first steps, and DFT finished it. No distortion of lower symmetry was looked for, except any that an order of spins or orbitals brings, so the crystal may be unstable against one.", "The values with spin–orbit coupling rest on a further run, with no atom moved and the spins started along c. All the others leave it out. With Pa to Cm we haven't tested the coupling's effect on the formation energy, which can differ much between functionals.", "The hull is built from a list of measured and predicted phases of these elements, in the same method. Most of those were relaxed by a learned potential and then loosely by DFT, which in a few left the potential's cell as it was.", "In our tests the cohesive energies of 22 transition metals missed by 0.4 eV per atom on average, and a compound carries its elements' errors in proportion.", "In our tests the cohesive energies of Th to Cm missed by up to 1 eV per atom.", "The states at the Fermi level are averaged over about 0.1 eV.", "A label such as Co1 counts that element's sites, in the structure's order.", "r²SCAN puts the magnetic metals Cr, Fe and Co too low in energy beside many of their compounds, so one that has been made can seem unstable, most of all where that element is among its competing phases. In our tests, the formation energies of CoSb, Co₂P, Zr₂Co, HfCo₂, FeGe, FeSi and Cr₃Si lay about 0.1 to 0.2 eV per atom above measured ones, but those of Pt's alloys with Cr or Fe (CrPt₃, FePt, FePt₃ and Fe₃Pt) lay about as far below.", "A partly filled 5f shell has several states in r²SCAN, and a calculation can end in one that is up to 0.1 eV per atom above the lowest, with another gap and another ranking of the magnetic orders. In our tests, r²SCAN's volumes for metals with moments on uranium ran from 4% too small to 7% too large.", "The moments on uranium are the spins alone, without the orbital moment, which opposes the spin and is usually as large or larger. The real moments on uranium, and their order, may be quite different, and in many such metals they vanish.", "Uranium has no stable isotope, so this crystal is radioactive.", "DFT can miss strong correlation in the 5f bands of uranium, so the real states at the Fermi level may be quite different.", "r²SCAN can give a metal moments that are too large, or that the real one lacks, and can choose the wrong order."], "values": {"formation_energy_eV_per_atom": -0.289, "energy_above_hull_meV_per_atom": 69, "cohesive_energy_eV_per_atom": 4.88, "band_gap_eV": 0.0, "states_at_fermi_level_per_eV_per_atom": 0.8, "unenhanced_sommerfeld_coefficient_mJ_per_K2_per_mol_of_atoms": 1.89, "density_g_per_cm3": 10.68, "volume_Å3_per_atom": 16.78, "magnetic_order": "ferrimagnetic", "kind_of_order_is_decided_in_this_method": true, "net_moment_μB_per_formula_unit": 1.66, "formation_energy_with_spin_orbit_eV_per_atom": -0.336, "band_gap_with_spin_orbit_eV": 0.0, "states_at_fermi_level_with_spin_orbit_per_eV_per_atom": 0.8, "dimensions_of_bonding": 3, "is_polar": false, "nearest_neighbours_Å": {"Co–Al": 2.51, "U–Co": 2.8}, "neighbours": {"U": "5 Co (4 at 2.80 and 1 at 2.83 Å), 6 Al (2 at 3.00 and 4 at 3.16 Å) and 4 U at 3.41 Å", "Co1": "6 Al at 2.51 Å and 3 U at 2.83 Å", "Co2": "3 Al at 2.61 Å and 6 U at 2.80 Å", "Al": "4 Co (2 at 2.51 and 2 at 2.61 Å), 2 Al at 2.67 Å and 6 U (2 at 3.00 and 4 at 3.16 Å)"}, "shortest_distances_of_other_pairs_Å": {"Co–Co": 3.82}, "lowest_mixture_of_other_formulas": [{"formula": "CoAl", "space_group": "Pm-3m", "share_of_atoms": 0.667, "formation_energy_eV_per_atom": -0.537, "structure_is_from": "the Materials Project"}, {"formula": "U", "share_of_atoms": 0.333}], "energy_above_that_mixture_meV_per_atom": 69}, "measured": ["Measurements find no magnetic order (quoted by Tateiwa et al., arXiv:1803.00145, 2018).", "The measured Sommerfeld coefficient is 75 mJ/K² per mole of formula units, in the paramagnetic ground state, at 0.45 K, by relaxation calorimetry, on a single crystal (Aoki et al., arXiv:1107.4590, 2011).", "The measured elastic constants are C₁₁ = 138 ± 6.9 GPa, C₁₂ = 52.7 GPa, C₃₃ = 175 ± 8.8 GPa, C₄₄ = 63.5 ± 3.2 GPa and C₆₆ = 42.8 ± 2.1 GPa, at 200 K, by ultrasound, on a single crystal (Yoshizawa et al., arXiv:2307.00703, 2023).", "Measured: Sommerfeld coefficient 22.7 mJ/(K²·mol of atoms) (Fe2P type, specific heat).", "Measured: Sommerfeld coefficient 21.7 mJ/(K²·mol of atoms) (Fe2P type, specific heat).", "Measured: band gap 0 eV (ZrNiAl type, a metal, no gap)."], "structure": {"cell": {"a": 6.622, "c": 3.977}, "sites": [["U", "3f", 0.4275, 0, 0], ["Co", "1a", 0, 0, 0], ["Co", "2d", "1/3", "2/3", 0.5], ["Al", "3g", 0.7676, 0, 0.5]], "relaxed_in": "r²SCAN", "before_relaxation": {"source": "a calculated one from the Materials Project", "space_group": "P-62m", "cell": {"a": 6.563, "c": 4.036}, "sites": [["U", "3f", 0.4235, 0, 0], ["Co", "1a", 0, 0, 0], ["Co", "2d", "1/3", "2/3", 0.5], ["Al", "3g", 0.7643, 0, 0.5]]}}, "notes_on_the_results": {"notes": ["The formation energy is relative to α-U, ferromagnetic fcc Co (lower in r²SCAN than its usual form) and fcc Al.", "Learned potentials relaxed some other structures of this formula and put them higher, and DFT didn't calculate them. The nearest are in space groups Imma and Amm2, and are estimated to lie about 65 and 85 meV per atom higher.", "The relaxed crystal is itself among the listed phases, one from the Materials Project, and the Materials Project or the COD lists a sample in its space group."]}, "run_times": {"relaxation_and_ground_state": ["r²SCAN single point, 12 runs (9 atoms): from 30 s (360 k-points, light settings) to 3.0 min (832 k-points, spin-polarised) on 4 vCPUs (AMD EPYC), summing to 23 min.", "r²SCAN single point, 8 runs (spin-polarised, light settings): from 39 s to 4.7 min (both of those: 18 atoms, 180 k-points) on 16 vCPUs, summing to 12 min.", "r²SCAN relaxation (9 atoms, 360 k-points, spin-polarised, 7 steps): 1.7 min on 16 vCPUs (AMD EPYC).", "r²SCAN single point with band energies (9 atoms, 832 k-points, bands at 144 k-points, spin-polarised): 2.1 min on 16 vCPUs (AMD EPYC).", "r²SCAN single point with density of states (9 atoms, 200 k-points, 1,600-point k-mesh for the density of states, spin-polarised): 34 s on 16 vCPUs (AMD EPYC).", "r²SCAN+SOC single point with density of states (9 atoms, 200 k-points, 1,600-point k-mesh for the density of states): 3.3 min on 16 vCPUs (AMD EPYC).", "Together these used 6.8 vCPU-hours."]}}